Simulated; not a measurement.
{"title": "The residual resistivity of Rh (fcc) with Ta on sites of Rh, 12.0 for each 100 of all its sites", "composition, at.%": {"Rh": 88.0, "Ta": 12.0}, "the perfect crystal": "Rh (fcc), Fm-3m (225)", "series": ["The residual resistivity of Rh (fcc) with Ta on sites of Rh", "The residual resistivity of Rh (fcc) with defects, about 12 for each 100 of all the crystal's sites", "The residual resistivity of metals with Ta on sites of the host, about 12 for each 100 of all the crystal's sites"], "method": "The Kubo–Greenwood formula, summed by our own script on the levels and velocities of plane-wave PAW DFT in VASP 6.6.1, in r²SCAN, PBEsol and LDA, all on structures that PBEsol relaxed at 400 eV on 2×2×2 k-points. Each method has one self-consistent run on each cell, on 8 other inequivalent k-points, at 400 eV, with a Gaussian smearing of 0.1 eV and the PBE PAW datasets Rh and Ta. The runs have no spin, and no moments were tried. A periodic cell conducts perfectly by itself, so each one's conductivity, as a mean over directions, was summed with an added scattering rate η of 0.1 to 0.5 eV (a Lorentzian's half width), and fitted to 1/(ρ + aη) + cη. The result is the cells' mean ρ, and the extrapolation is our own. The atoms are at rest, so it leaves out phonons, as well as grain boundaries, surfaces, spin–orbit coupling and localisation beyond the cell.", "structures found by": "Three supercells of different shapes each had 208 Rh sites. In each, 25 random Rh atoms were replaced by Ta. Each cell was shaken and relaxed on the learned potential PET-MAD, and PBEsol then relaxed its atoms and its cell. The disorder is frozen in, and wasn't annealed. We didn't calculate whether the crystal would hold so much, or would hold it in this form, so a real film may instead have other defects, clusters or a second phase.", "our tests": "We compared about 680 of our results with about 3 defects for each 100 sites, in PBEsol, with the dilute limit by another method and program, which they needn't match exactly. In hosts with ample carriers, about 530 defects with no spin gave a median of 0.99 times that limit, with four fifths between 0.78 and 1.22 times, and all between 0.3 and 2.5. Another 70 weak scatterers, whose limit is under 5 µΩ·cm, gave 0.8 to 2.3 times, and 34 that were run with spin 0.2 to 1.9. In semimetals and other hosts with few carriers, 46 gave 0.1 to 3.3 times. That leaves out the cases that we call unresolved and ten whose guests lay in another place, and no larger amount was compared. The functionals share these errors, so their spread is no bound on them.", "lab check": "This method narrowly passed its lab check on crystals. r²SCAN (or PBEsol, for three with moments) was off by a factor of 1.32 on average, where our limit for passing is 1.35, against the measured residual resistivities of 21 crystals with 2 to 26% of vacancies or solutes. It gave 0.6 to 1.3 times the measured value, but 3.5 times for one nitride whose perfect crystal is unstable. It put in the right order all ten pairs that differ only in amount, and whose measured values differ by over 20%. None had interstitials or exchanged atoms, and none was of NiAl, TiN, Ru, Mo, Rh or Ir.", "results": {"r²SCAN": {"the residual resistivity, in µΩ·cm": 35.3, "the same from each cell alone, µΩ·cm": [35.0, 36.0, 34.8], "the same from η of 0.2 to 0.6 eV, µΩ·cm": 35.8, "the same for the perfect crystal, which should give zero, µΩ·cm": 0.3, "states at the Fermi level, per eV and atom": 1.0, "the perfect crystal's states there": 1.1}, "PBEsol": {"the residual resistivity, in µΩ·cm": 34.4, "the same from each cell alone, µΩ·cm": [33.9, 34.8, 34.7], "the same from η of 0.2 to 0.6 eV, µΩ·cm": 35.0, "the same for the perfect crystal, which should give zero, µΩ·cm": 0.3, "states at the Fermi level, per eV and atom": 1.1, "the perfect crystal's states there": 1.2}, "LDA": {"the residual resistivity, in µΩ·cm": 34.1, "the same from each cell alone, µΩ·cm": [33.6, 34.5, 34.2], "the same from η of 0.2 to 0.6 eV, µΩ·cm": 34.7, "the same for the perfect crystal, which should give zero, µΩ·cm": 0.3, "states at the Fermi level, per eV and atom": 1.1, "the perfect crystal's states there": 1.2}}, "the methods' range, as % of their mean": 3, "the resistivity over the number of defects for each 100 of all the sites, µΩ·cm": {"r²SCAN": 2.9, "PBEsol": 2.9, "LDA": 2.8}, "each element's rough share of the states at the Fermi level within the atoms' spheres, in r²SCAN, %": {"Rh": 95, "Ta": 5}, "the relaxed cells, in PBEsol": {"density, g/cm³": 13.4, "the perfect crystal's density, g/cm³": 12.7, "swelling over the perfect crystal with as many sites, % by volume (unsure by 0.5 points or more)": 3.2, "the largest principal strain of any cell against the perfect crystal, at equal volumes, % (unsure by up to 2 points)": 0.2, "rms move of the atoms from their sites, Å": 0.06, "shortest and typical distance from an atom of the first element to the nearest of the second, Å": {"Ta–Ta": [2.76, 2.95], "Ta–Rh": [2.54, 2.6], "Rh–Rh": [2.6, 2.66]}}, "the first cell": {"vectors, Å": [[3.814, -9.555, 9.534], [3.81, -7.646, -11.441], [13.338, 5.732, 0.003]], "atoms, Å": [["Rh", 17.08, -3.84, -9.54], ["Rh", 17.17, -5.75, -7.61], ["Rh", 17.12, -7.62, -5.7], ["Rh", 15.24, -11.45, -3.83], ["Rh", 17.13, -9.53, -3.8], ["Rh", 19.05, -7.65, -3.81], ["Rh", 17.09, -11.47, -1.93], ["Rh", 11.42, -5.73, -9.53], ["Rh", 13.29, -3.81, -9.52], ["Rh", 15.19, -1.95, -9.58], ["Rh", 9.51, -9.57, -7.6], ["Rh", 11.43, -7.67, -7.63], ["Rh", 13.34, -5.72, -7.61], ["Rh", 15.25, -3.84, -7.59], ["Rh", 9.53, -11.47, -5.71], ["Rh", 11.43, -9.53, -5.75], ["Rh", 13.32, -7.64, -5.71], ["Rh", 15.23, -5.78, -5.72], ["Rh", 17.14, -3.84, -5.75], ["Rh", 9.54, -13.36, -3.8], ["Rh", 11.43, -11.43, -3.85], ["Rh", 13.34, -9.56, -3.82], ["Rh", 15.23, -7.62, -3.84], ["Rh", 17.14, -5.75, -3.82], ["Rh", 9.52, -15.23, -1.87], ["Rh", 11.42, -13.4, -1.85], ["Rh", 13.34, -11.44, -1.88], ["Rh", 15.24, -9.5, -1.89], ["Rh", 17.13, -7.63, -1.89], ["Rh", 17.18, -9.53, 0.0], ["Rh", 19.09, -7.62, -0.01], ["Rh", 5.69, -7.62, -9.54], ["Rh", 9.57, -3.79, -9.56], ["Rh", 7.61, -7.7, -7.6], ["Rh", 9.55, -5.74, -7.63], ["Rh", 13.32, -1.93, -7.64], ["Rh", 15.24, 0.05, -7.64], ["Rh", 7.57, -9.59, -5.71], ["Rh", 9.54, -7.66, -5.74], ["Rh", 11.43, -5.77, -5.71], ["Rh", 13.4, -3.85, -5.74], ["Rh", 15.25, -1.87, -5.73], ["Rh", 7.65, -11.47, -3.8], ["Rh", 9.55, -9.55, -3.82], ["Rh", 11.44, -7.67, -3.78], ["Rh", 13.33, -5.74, -3.81], ["Rh", 15.24, -3.84, -3.78], ["Rh", 7.62, -13.33, -1.91], ["Rh", 9.59, -11.44, -1.92], ["Rh", 11.4, -9.54, -1.89], ["Rh", 13.36, -7.67, -1.91], ["Rh", 17.15, -3.83, -1.91], ["Rh", 7.62, -15.29, 0.01], ["Rh", 11.47, -11.46, 0.0], ["Rh", 13.33, -9.52, 0.03], ["Rh", 15.22, -7.63, -0.01], ["Rh", 17.15, -5.74, 0.01], ["Rh", 13.33, -11.5, 1.9], ["Rh", 15.25, -9.56, 1.96], ["Rh", 17.17, -7.63, 1.89], ["Rh", 3.8, -7.65, -7.63], ["Rh", 5.73, -5.73, -7.65], ["Rh", 7.62, -3.85, -7.63], ["Rh", 7.6, -5.74, -5.76], ["Rh", 9.56, -3.82, -5.72], ["Rh", 11.46, -1.93, -5.72], ["Rh", 13.36, 0.0, -5.75], ["Rh", 5.68, -9.55, -3.81], ["Rh", 7.66, -7.64, -3.86], ["Rh", 9.52, -5.75, -3.84], ["Rh", 11.45, -3.81, -3.83], ["Rh", 13.36, -1.93, -3.85], ["Rh", 15.24, -0.01, -3.82], ["Rh", 5.71, -11.46, -1.89], ["Rh", 9.54, -7.67, -1.89], ["Rh", 11.47, -5.73, -1.91], ["Rh", 13.34, -3.85, -1.91], ["Rh", 15.21, -1.97, -1.87], ["Rh", 7.62, -11.46, 0.0], ["Rh", 9.5, -9.56, 0.0], ["Rh", 11.42, -7.62, 0.02], ["Rh", 13.34, -5.76, 0.0], ["Rh", 15.22, -3.83, 0.04], ["Rh", 7.62, -13.39, 1.93], ["Rh", 9.54, -11.46, 1.89], ["Rh", 11.45, -9.55, 1.93], ["Rh", 13.36, -7.64, 1.91], ["Rh", 15.27, -5.74, 1.89], ["Rh", 17.14, -3.82, 1.91], ["Rh", 15.26, -7.62, 3.84], ["Rh", 17.15, -5.74, 3.82], ["Rh", 3.81, -5.75, -5.72], ["Rh", 5.7, -3.85, -5.75], ["Rh", 7.61, -1.91, -5.69], ["Rh", 3.81, -7.64, -3.8], ["Rh", 7.58, -3.81, -3.8], ["Rh", 9.54, -1.93, -3.77], ["Rh", 11.48, -0.02, -3.83], ["Rh", 13.38, 1.89, -3.82], ["Rh", 5.71, -7.64, -1.91], ["Rh", 7.6, -5.76, -1.89], ["Rh", 11.37, -1.9, -1.88], ["Rh", 13.38, 0.0, -1.89], ["Rh", 5.69, -9.54, 0.01], ["Rh", 7.61, -7.65, 0.0], ["Rh", 9.54, -5.73, 0.03], ["Rh", 11.44, -3.83, 0.01], ["Rh", 13.34, -1.92, 0.01], ["Rh", 15.23, -0.07, -0.01], ["Rh", 5.73, -11.43, 1.94], ["Rh", 7.64, -9.55, 1.89], ["Rh", 9.52, -7.66, 1.93], ["Rh", 11.41, -5.72, 1.94], ["Rh", 13.33, -3.84, 1.92], ["Rh", 15.25, -1.91, 1.92], ["Rh", 7.6, -11.47, 3.79], ["Rh", 9.53, -9.51, 3.79], ["Rh", 11.42, -7.59, 3.79], ["Rh", 13.34, -5.69, 3.81], ["Rh", 15.23, -3.79, 3.8], ["Rh", 13.34, -7.65, 5.68], ["Rh", 15.28, -5.74, 5.7], ["Rh", 3.85, -3.81, -3.83], ["Rh", 5.7, -1.91, -3.81], ["Rh", 7.64, -0.01, -3.87], ["Rh", 3.78, -5.72, -1.92], ["Rh", 11.48, 1.92, -1.91], ["Rh", 13.38, 3.84, -1.89], ["Rh", 5.72, -5.75, 0.02], ["Rh", 7.71, -3.77, -0.07], ["Rh", 11.46, -0.02, 0.01], ["Rh", 13.35, 1.94, 0.02], ["Rh", 5.69, -7.67, 1.9], ["Rh", 7.61, -5.73, 1.91], ["Rh", 9.53, -3.83, 1.92], ["Rh", 11.49, -1.9, 1.92], ["Rh", 13.36, 0.01, 1.92], ["Rh", 5.71, -9.57, 3.79], ["Rh", 7.62, -7.65, 3.81], ["Rh", 9.53, -5.75, 3.88], ["Rh", 11.45, -3.84, 3.84], ["Rh", 13.35, -1.9, 3.87], ["Rh", 15.25, 0.01, 3.83], ["Rh", 5.7, -11.47, 5.72], ["Rh", 7.58, -9.57, 5.73], ["Rh", 15.27, -1.88, 5.73], ["Rh", 11.41, -7.69, 7.6], ["Rh", 13.36, -5.75, 7.62], ["Rh", 15.28, -3.82, 7.63], ["Rh", 1.9, -3.84, -1.9], ["Rh", 3.79, -1.95, -1.92], ["Rh", 5.66, 0.0, -1.88], ["Rh", 3.78, -3.84, 0.03], ["Rh", 5.75, -1.96, -0.01], ["Rh", 7.67, -0.08, -0.03], ["Rh", 9.54, 1.88, 0.06], ["Rh", 3.81, -5.72, 1.9], ["Rh", 5.72, -3.82, 1.9], ["Rh", 7.64, -1.94, 1.91], ["Rh", 9.53, 0.01, 1.93], ["Rh", 11.43, 1.89, 1.91], ["Rh", 3.83, -7.63, 3.81], ["Rh", 5.74, -5.74, 3.79], ["Rh", 7.61, -3.84, 3.8], ["Rh", 9.52, -1.92, 3.81], ["Rh", 11.44, -0.07, 3.83], ["Rh", 5.74, -7.67, 5.71], ["Rh", 7.62, -5.7, 5.7], ["Rh", 9.52, -3.82, 5.71], ["Rh", 11.4, -1.95, 5.69], ["Rh", 5.69, -9.53, 7.65], ["Rh", 7.58, -7.61, 7.64], ["Rh", 9.5, -5.7, 7.59], ["Rh", 1.92, -1.93, 0.0], ["Rh", 3.8, -0.01, 0.02], ["Rh", 5.69, 1.92, -0.04], ["Rh", 1.87, -3.85, 1.93], ["Rh", 3.82, -1.92, 1.92], ["Rh", 5.73, -0.01, 1.91], ["Rh", 3.8, -3.8, 3.85], ["Rh", 3.86, -5.72, 5.71], ["Rh", 3.83, -7.61, 7.63], ["Rh", 7.63, -17.19, -1.9], ["Ta", 15.25, -13.48, -2.0], ["Ta", 19.06, -9.58, -1.88], ["Ta", 15.25, -11.28, 0.0], ["Ta", 7.71, -5.83, -9.54], ["Ta", 5.72, -9.59, -7.84], ["Ta", 11.43, -3.92, -7.55], ["Ta", 5.73, -11.54, -5.64], ["Ta", 15.21, -5.72, -1.9], ["Ta", 9.48, -13.26, 0.0], ["Ta", 5.7, -7.72, -5.74], ["Ta", 7.64, -9.54, -1.91], ["Ta", 13.35, -9.57, 3.79], ["Ta", 5.74, -5.73, -3.82], ["Ta", 9.59, -3.98, -1.98], ["Ta", 17.16, -3.81, 5.72], ["Ta", 19.03, -7.65, 3.79], ["Ta", 5.61, -3.84, -1.79], ["Ta", 7.53, -1.79, -1.98], ["Ta", 9.65, 0.15, -1.98], ["Ta", 3.81, -7.64, 0.03], ["Ta", 9.62, -1.92, 0.2], ["Ta", 9.38, -7.75, 5.71], ["Ta", 11.41, -5.73, 5.76], ["Ta", 13.46, -3.72, 5.74], ["Ta", 11.42, 3.82, 0.0]]}, "run_times": ["relaxations with the learned potential PET-MAD, and not DFT, 4 runs (208 atoms): 38 to 49 s each on 4 vCPUs (AMD EPYC).", "PBEsol relaxation, in VASP, 4 runs (208 atoms): 1,520 to 4,071 s each on 32 vCPUs (AMD EPYC, Intel Xeon).", "r²SCAN single point with optical matrix elements, in VASP, 6 runs (208 atoms): 2,583 to 8,215 s each on 32 vCPUs (AMD EPYC, Intel Xeon).", "PBEsol single point with optical matrix elements, in VASP, 6 runs (208 atoms): 1,540 to 4,691 s each on 32 vCPUs (AMD EPYC, Intel Xeon).", "LDA single point with optical matrix elements, in VASP, 6 runs (208 atoms): 1,987 to 5,987 s each on 32 vCPUs (AMD EPYC, Intel Xeon)."]}